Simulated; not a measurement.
{"formula": "TlIO3", "space_group": "R3m", "property": "dielectric response", "method": {"name": "r²SCAN perturbation theory, at 0 K", "program": "dft", "known_error": "In our tests against measurements, in r²SCAN, electronic permittivities of main-group and closed-shell compounds were typically 4% too high (65 crystals), and static ones from 20 to 40 were 16% off (20, mostly measured at room temperature)."}, "notes": ["The indices and the reflectance, at normal incidence, hold well below the gap and above the vibrations, and the polarisability is by Clausius and Mossotti's relation. A single permittivity is a mean over directions, and the single index and the reflectance follow from the mean electronic permittivity. The principal indices are listed lowest first, and the birefringence is their spread.", "Tensors have x along a and y in the plane of a and b, and a Born tensor is that of the atom at its site's listed position, with a row for each direction of the field.", "The listed frequencies are harmonic, at Γ and transverse, with each degenerate set given once. Stability away from Γ wasn't calculated.", "The static permittivity is for a cell that keeps its shape, so it leaves out any part from a piezoelectric strain.", "The values leave out spin–orbit coupling.", "The remaining notes are on the crystal's structure and ground state.", "The gap in r²SCAN is typically 20 to 30% too narrow, by our tests.", "With spin–orbit coupling a gap in r²SCAN is usually too narrow, so it needn't be nearer the real one than the gap without."], "values": {"static_permittivity": 24.3, "electronic_permittivity": 4.28, "ionic_permittivity": 20.0, "refractive_index": 2.07, "principal_refractive_indices": [1.96, 2.12, 2.12], "birefringence": 0.159, "reflectance_below_the_gap": 0.121, "electronic_polarisability_Å3_per_formula_unit": 11.6, "static_permittivity_tensor": [[30.5, 0, 0], [0, 30.5, 0], [0, 0, 12.0]], "electronic_permittivity_tensor": [[4.49, 0, 0], [0, 4.49, 0], [0, 0, 3.84]], "born_charges_e": [{"site": "Tl", "mean": 1.88, "tensor": [[1.96, 0, 0], [0, 1.96, 0], [0, 0, 1.73]]}, {"site": "I", "mean": 3.88, "tensor": [[4.43, 0, 0], [0, 4.43, 0], [0, 0, 2.78]]}, {"site": "O", "mean": -1.92, "tensor": [[-2.54, 0.71, 0.82], [0.71, -1.72, -0.47], [0.19, -0.11, -1.5]]}], "infrared_active_frequencies_cm-1": [42, 53, 141, 282, 324, 703, 747], "permittivity_that_each_adds": [15.2, 2.18, 1.07, 0.36, 0.46, 0.72, 0.06], "other_optical_frequencies_cm-1": [117], "highest_polar_longitudinal_frequency_cm-1": 787}, "measured": ["Measured on TlIO3 (phase not stated): refractive index 1.96 (at 1064 nm, in the basal plane, 298 K).", "Measured on TlIO3 (phase not stated): refractive index 1.81 (at 1064 nm, along c, 298 K)."], "structure": {"cell": {"a": 6.311, "c": 8.069}, "sites": [["Tl", "3a", 0, 0, 0], ["I", "3a", 0, 0, 0.4894], ["O", "9b", 0.186, 0.814, 0.2609]], "relaxed_in": "r²SCAN", "starting_structure": "a calculated one from the Materials Project"}, "ground_state": {"method": "r²SCAN", "program": "dft", "energy_above_hull_meV_per_atom": 0, "magnetic_order": "none"}, "notes_on_the_results": {"notes": ["Of the 20.0 that the ions add to the mean permittivity, 15.2 comes from the vibration at 42 cm⁻¹ (kinetic energy 44% Tl, 30% I and 26% O) and 2.18 from that at 53 cm⁻¹ (46% Tl, 38% I and 15% O). The polar vibrations' mean frequency, weighted by what each adds and taken over inverse squares, is 46 cm⁻¹.", "The lowest optical vibration's kinetic energy is 44% Tl, 30% I and 26% O, and the highest one's 92% O."]}, "run_times": {"this_property": ["r²SCAN DFPT Γ-point phonons, permittivity and Born charges with their ground state (5 atoms, 108 k-points, further k-points of its own for the field's response): 22 s on 4 vCPUs (AMD EPYC).", "r²SCAN DFPT Γ-point phonons with their ground state (5 atoms, 500 k-points): 12 s on 16 vCPUs (AMD EPYC).", "Together these used 4.7 vCPU-minutes."]}}